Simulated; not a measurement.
{"formula": "C4H5CdN3O6", "space_group": "P2_1/c", "property": "effective masses", "method": {"name": "r²SCAN+rVV10 without spin–orbit coupling or phonons, as the bare bands' conductivity masses, averaged over each edge's carriers at 300 K", "program": "The DFT code and BoltzTraP2 26.3.1"}, "notes": ["The layers lie in the bc plane.", "A carrier's mass is the harmonic mean over directions.", "The distance to the next band is the least at one k-point, among the states within 0.1 eV of the edge.", "A density-of-states mass gives the effective density of states at 300 K, and can lie under the conductivity mass where a band isn't parabolic.", "Coordinates of k are in the reciprocal axes of the conventional cell.", "The remaining notes are on the crystal's structure and ground state.", "The gap in r²SCAN+rVV10 is typically 20 to 30% too narrow, by our tests."], "caution": "Some of these results are doubtful; see the notes after them.", "values": {"electron_mass_mₑ": 14, "electron_masses_by_direction_mₑ": {"along a": 6.8, "normal to the ab plane": 32, "along b": 33}, "electron_mass_within_layers_mₑ": 33, "electron_density_of_states_mass_mₑ": 11, "effective_density_of_conduction_states_at_300_K_per_cm3": 8.9e+20, "conduction_bottom_at": "zone-boundary point k = (0.5, 0, 0)", "distance_to_the_next_conduction_band_eV": 0.0, "hole_mass_mₑ": 14, "hole_masses_by_direction_mₑ": {"along b": 8.7, "at 3° from the normal to the bc plane": 17, "at 3° from c": 28}, "hole_mass_within_layers_mₑ": 13, "hole_density_of_states_mass_mₑ": 9.2, "effective_density_of_valence_states_at_300_K_per_cm3": 7e+20, "valence_top_at": "Γ", "distance_to_the_next_valence_band_eV": 0.0}, "structure": {"cell": {"a": 7.395, "b": 9.946, "c": 10.518, "beta": 93.24}, "sites": [["Cd", "4e", 0.198, 0.0918, 0.321], ["C", "4e", 0.114, 0.1812, 0.0343], ["C", "4e", 0.2126, 0.0502, 0.0302], ["C", "4e", 0.3607, 0.6203, 0.5964], ["C", "4e", 0.4648, 0.7217, 0.6757], ["O", "4e", 0.0697, 0.2376, 0.9313], ["O", "4e", 0.0781, 0.0175, 0.6865], ["O", "4e", 0.0842, 0.2219, 0.1451], ["O", "4e", 0.2505, 0.5573, 0.9803], ["O", "4e", 0.4734, 0.7061, 0.7927], ["O", "4e", 0.4627, 0.1873, 0.389], ["N", "4e", 0.2534, 0.5141, 0.425], ["N", "4e", 0.2766, 0.5123, 0.6374], ["N", "4e", 0.3467, 0.6215, 0.4687], ["H", "4e", 0.065, 0.1158, 0.6702], ["H", "4e", 0.1469, 0.4908, 0.2691], ["H", "4e", 0.1942, 0.5357, 0.0605], ["H", "4e", 0.3714, 0.5902, 1.0042], ["H", "4e", 0.3987, 0.6902, 0.4057]], "relaxed_in": "r²SCAN+rVV10", "starting_structure": "a measured one from the Crystallography Open Database"}, "ground_state": {"method": "r²SCAN+rVV10", "program": "dft", "energy_above_hull_meV_per_atom": 127, "magnetic_order": "none"}, "notes_on_the_results": {"notes": ["HSE06 puts the valence top at zone-boundary point k = (0.5, 0, 0), so the holes' masses may differ from these."], "on_the_method": {"known_error": "We have no test on bands as narrow as its electrons' and holes', whose masses depend strongly on the functional, and whose real carriers often hop as small polarons."}}, "run_times": {"this_property": ["r²SCAN+rVV10 single point with band energies, 5 runs (76 atoms, 12 k-points): from 24 s (bands at 14 k-points) to 3.2 min (bands at 320 k-points) on 16 vCPUs (Intel Xeon), summing to 8.5 min.", "BoltzTraP2, band interpolation and Boltzmann transport (76 atoms, 21 bands, 187 irreducible k-points): 6 s on 4 vCPUs (AMD EPYC).", "Together these used 2.3 vCPU-hours."]}}